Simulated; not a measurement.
{"material": "amorphous SiO₂/largely crystalline HfO₂ with an oxide layer of 75% Mo and 25% In", "family": "dipole layers between amorphous silica and largely crystalline hafnia", "design": {"dopant": "Mo", "codopant": "In", "share": 25}, "added_cations_1e14_per_cm2": {"In": 1.81, "Mo": 5.44}, "method": "Learned potentials made this structure. NEP89 quenched the two films, and PET-MAD relaxed them, and then, with every mass set to 25 u, melted the middle of the stack at 5000 K, held it at 3200 K for 4.5 ps, cooled it to 1400 K in 9 ps and then to 100 K, and relaxed it. r²SCAN at 500 eV (PAW, Γ point, dipole correction) then relaxed it for up to 12 steps, towards 0.12 eV/Å. Atoms tagged 0 stayed where the potentials put them, and those tagged 2 moved as one body. The undoped stacks' and crystalline oxides' values were calculated beforehand in the DFT code, with the same PAW files. A threshold shift is the vacuum step of a blank, which is the same stack with a layer of HfO₂, less this stack's.", "check_against_measurements": "This method missed its check: for six elements, differences between mean shifts were 0.32 V off, where 0.25 was allowed and predicting no change gives 0.44. That supports a large change's direction, and not its size. The other quantities are unchecked. No measured shift was compared for In. No measured shift was compared for Mo.", "limits": "There is no silicon channel, gate metal or fixed charge, and the layer was put at the interface by hand. The potentials have no explicit long-range electrostatics. PET-MAD's energies favour large dipoles more than r²SCAN's do, so it probably exaggerates differences between layers. The slab's free faces can set its gap. The melt's height is fixed by an assumed volume for each oxide, which the added thickness mostly repeats.", "note": "This is one small glass. Its step scatters from glass to glass by 0.6 to 1.2 V, depending on the layer, so only the mean of many is a prediction. A state's shares are as the DFT code divides it among the atoms, and another division would give other shares.", "zero_of_the_shifts": "The blank only adds HfO₂ to HfO₂, which should shift nothing, yet its vacuum step lies 0.26 ± 0.05 V from that of the stack with no layer, for an unknown cause. So the zero of these shifts is unsure by about that much, and those from the blank were mostly more negative than the measured ones.", "threshold_shift_of_all_cells_V": {"mean": -0.289, "standard_error": 0.073, "cells": 125, "mean_from_the_stack_with_no_layer": -0.028}, "r2SCAN": {"vacuum_step_hafnia_less_silica_eV": -1.216, "slab_gap_eV": 1.621, "highest_filled_state_shares": {"O": 0.95, "Si": 0.0, "Hf": 0.05, "Mo": 0.0, "In": 0.0}, "lowest_empty_state_shares": {"O": 0.38, "Si": 0.0, "Hf": 0.03, "Mo": 0.58, "In": 0.0}, "threshold_shift_V": 0.125, "largest_force_left_eV_per_angstrom": 0.106, "dopants": {"In": {"effective_coordination_number": 3.81, "oxygen_bond_angstrom": 2.056, "share_of_its_oxygens_on_Si": 0.62, "share_of_its_oxygens_on_Hf": 0.12}, "Mo": {"effective_coordination_number": 4.11, "oxygen_bond_angstrom": 1.801, "share_of_its_oxygens_on_Si": 0.12, "share_of_its_oxygens_on_Hf": 0.62}}, "Si_O_Si_bridges": 44, "oxygens_on_one_Si": 8, "O_O_bonds": 0}, "structure_from_the_learned_potentials": {"cell_angstrom": [10.5, 10.5, 31.0], "elements": "O O O Si O O Si Si O O O O O O Si O O Si Si O O O Si O O Si Si Si Si O O O Si Si O O O O O O O O O Si O Si O O O O O O Si Si Si O Si O Si O Si O O Si O Si Si O O O O O O O Hf Hf O O O Hf O O O Hf O Hf Hf O O O O Hf O Hf O O Hf O Hf O Hf O O Hf O Hf O O O O O O Hf O O O O Hf Hf Hf O O O O O Hf O Hf O O O Hf Hf Hf O O Hf O Hf O O O O O Mo O O Mo O O O O Mo O O O O Mo In O O O O O Mo O O O O Mo In O O", "tags": "01010100010011000111100111110000001010000111001100110011100000001111001121211112211112222111111121111222212212222111221122211112121121122122112111111111111111111111111111111", "positions_angstrom": [[1.491, 1.993, 9.079], [2.491, 4.674, 10.176], [9.067, 2.102, 5.573], [5.409, 9.324, 13.874], [9.126, 8.83, 7.731], [3.908, 5.623, 14.061], [10.117, 4.784, 8.455], [3.852, 3.66, 6.742], [1.049, 8.034, 7.798], [6.957, 9.732, 19.126], [8.272, 7.332, 5.731], [5.706, 0.946, 8.3], [7.194, 2.14, 10.066], [0.348, 10.159, 9.162], [5.2, 6.271, 7.357], [8.322, 10.027, 5.536], [3.523, 3.583, 8.302], [0.518, 1.037, 9.948], [3.524, 5.956, 10.169], [9.393, 6.236, 12.084], [5.289, 8.56, 10.313], [2.605, 4.09, 5.83], [10.39, 8.672, 8.734], [1.211, 0.856, 11.4], [7.623, 5.504, 10.304], [8.406, 2.13, 11.157], [7.372, 9.982, 11.644], [8.903, 5.014, 11.116], [1.323, 4.971, 6.204], [8.034, 4.657, 5.927], [4.728, 7.453, 6.351], [4.507, 6.543, 8.804], [7.152, 0.854, 9.051], [3.943, 8.838, 6.647], [2.814, 7.43, 10.342], [4.949, 4.838, 6.652], [10.104, 4.718, 10.045], [9.481, 3.463, 7.751], [6.614, 1.457, 5.854], [8.233, 0.871, 7.832], [0.058, 4.29, 5.465], [7.347, 10.09, 10.021], [3.24, 0.741, 12.955], [3.759, 8.709, 9.832], [1.112, 4.947, 7.833], [1.286, 8.006, 6.185], [9.659, 1.809, 10.211], [3.394, 2.237, 10.752], [4.82, 10.1, 6.22], [6.773, 6.34, 7.618], [8.605, 3.578, 11.872], [9.988, 7.901, 10.11], [9.26, 3.594, 6.134], [5.319, 1.043, 6.71], [2.664, 3.119, 9.582], [2.511, 1.986, 17.555], [2.833, 0.846, 11.407], [9.29, 6.03, 7.816], [9.034, 8.709, 6.106], [0.013, 8.662, 5.457], [8.076, 6.075, 6.734], [2.578, 8.879, 5.797], [1.52, 6.485, 5.708], [8.101, 0.973, 6.21], [6.634, 8.66, 14.733], [3.013, 0.08, 14.396], [9.521, 7.824, 11.68], [10.373, 8.714, 12.674], [3.565, 8.89, 8.226], [4.25, 2.17, 6.314], [3.268, 10.075, 10.543], [4.571, 10.313, 14.874], [7.002, 5.447, 24.837], [1.169, 3.26, 19.434], [4.29, 5.684, 24.936], [2.782, 9.514, 20.698], [2.066, 0.993, 15.338], [6.629, 0.213, 21.426], [10.363, 1.546, 17.845], [4.407, 1.781, 24.976], [8.314, 0.332, 24.978], [1.441, 8.312, 19.553], [7.351, 4.025, 21.62], [8.258, 5.813, 20.957], [2.321, 5.805, 18.784], [7.072, 7.374, 24.15], [1.508, 3.64, 23.367], [5.368, 7.397, 25.369], [0.088, 3.564, 24.956], [7.746, 4.659, 19.124], [5.24, 5.861, 18.433], [8.845, 0.239, 17.927], [0.194, 4.293, 17.219], [5.924, 8.912, 20.875], [8.324, 1.538, 22.647], [3.396, 4.173, 16.076], [9.664, 9.154, 24.772], [1.919, 7.006, 21.7], [5.902, 3.969, 18.576], [9.46, 0.228, 20.019], [7.572, 1.959, 20.761], [8.131, 8.132, 25.543], [8.417, 6.257, 23.005], [9.28, 5.184, 24.53], [5.797, 2.03, 23.543], [3.702, 1.779, 19.518], [2.821, 2.19, 23.894], [5.0, 5.471, 23.122], [0.839, 9.996, 21.443], [2.436, 5.096, 24.373], [3.085, 0.073, 25.136], [8.589, 9.088, 23.061], [6.492, 3.952, 23.388], [9.541, 8.844, 18.46], [3.387, 9.538, 22.674], [9.479, 2.738, 20.564], [10.363, 6.844, 25.016], [4.28, 9.011, 24.606], [3.838, 7.102, 18.39], [9.555, 3.627, 18.714], [4.737, 3.731, 25.451], [5.598, 0.092, 25.096], [8.125, 3.371, 24.435], [7.936, 2.001, 18.618], [9.561, 7.664, 20.948], [1.411, 5.446, 20.616], [2.284, 4.044, 21.606], [9.492, 1.876, 24.313], [3.878, 3.661, 18.835], [0.312, 0.426, 24.923], [1.771, 0.396, 19.185], [0.613, 1.542, 20.591], [6.934, 0.191, 23.47], [2.088, 3.994, 17.689], [9.11, 7.29, 15.052], [2.983, 7.424, 24.832], [1.794, 0.294, 23.403], [2.257, 9.128, 14.424], [1.4, 6.901, 23.624], [5.905, 8.845, 23.203], [0.483, 1.861, 22.71], [0.186, 5.199, 22.869], [0.942, 8.87, 23.739], [5.676, 2.496, 20.082], [10.327, 8.921, 20.077], [4.668, 5.674, 11.243], [7.163, 10.468, 16.681], [7.4, 7.149, 15.449], [6.014, 3.741, 16.588], [3.405, 7.094, 16.261], [6.932, 7.252, 20.74], [8.199, 0.82, 12.139], [5.789, 10.224, 17.804], [1.411, 6.8, 14.348], [4.487, 10.343, 19.822], [7.289, 7.258, 17.118], [10.003, 5.322, 19.976], [3.102, 7.141, 14.528], [6.226, 6.843, 10.621], [2.183, 9.502, 17.184], [4.408, 8.115, 13.475], [4.168, 7.964, 20.196], [6.461, 5.71, 14.868], [10.278, 10.191, 16.213], [4.96, 4.308, 15.196], [4.818, 8.807, 17.476], [5.076, 3.065, 14.097], [6.044, 10.026, 12.577], [4.939, 1.256, 17.758], [1.423, 0.52, 17.087], [0.167, 8.735, 14.671], [7.95, 8.431, 11.798], [2.692, 1.228, 21.245]]}, "structure_after_r2SCAN": {"cell_angstrom": [10.5, 10.5, 31.0], "elements": "O O O Si O O Si Si O O O O O O Si O O Si Si O O O Si O O Si Si Si Si O O O Si Si O O O O O O O O O Si O Si O O O O O O Si Si Si O Si O Si O Si O O Si O Si Si O O O O O O O Hf Hf O O O Hf O O O Hf O Hf Hf O O O O Hf O Hf O O Hf O Hf O Hf O O Hf O Hf O O O O O O Hf O O O O Hf Hf Hf O O O O O Hf O Hf O O O Hf Hf Hf O O Hf O Hf O O O O O Mo O O Mo O O O O Mo O O O O Mo In O O O O O Mo O O O O Mo In O O", "tags": "01010100010011000111100111110000001010000111001100110011100000001111001121211112211112222111111121111222212212222111221122211112121121122122112111111111111111111111111111111", "positions_angstrom": [[1.491, 1.993, 9.079], [2.464, 4.667, 10.161], [9.067, 2.102, 5.573], [5.815, 9.114, 13.861], [9.126, 8.83, 7.731], [4.471, 5.299, 14.082], [10.117, 4.784, 8.455], [3.852, 3.66, 6.742], [1.049, 8.034, 7.798], [7.731, 9.244, 19.091], [8.272, 7.332, 5.731], [5.706, 0.946, 8.3], [7.222, 2.14, 10.068], [0.313, 10.155, 9.224], [5.2, 6.271, 7.357], [8.322, 10.027, 5.536], [3.523, 3.583, 8.302], [0.545, 1.042, 9.984], [3.49, 5.95, 10.156], [9.487, 6.221, 12.104], [5.284, 8.565, 10.32], [2.605, 4.09, 5.83], [10.39, 8.672, 8.734], [1.27, 0.878, 11.43], [7.631, 5.558, 10.371], [8.446, 2.168, 11.147], [7.575, 9.987, 11.625], [8.927, 5.038, 11.137], [1.323, 4.971, 6.204], [8.034, 4.657, 5.927], [4.728, 7.453, 6.351], [4.507, 6.543, 8.804], [7.152, 0.854, 9.051], [3.943, 8.838, 6.647], [2.806, 7.431, 10.333], [4.949, 4.838, 6.652], [10.092, 4.722, 10.041], [9.481, 3.463, 7.751], [6.614, 1.457, 5.854], [8.233, 0.871, 7.832], [0.058, 4.29, 5.465], [7.402, 10.088, 10.014], [3.448, 0.636, 12.893], [3.755, 8.705, 9.823], [1.112, 4.947, 7.833], [1.286, 8.006, 6.185], [9.713, 1.868, 10.221], [3.421, 2.241, 10.744], [4.82, 10.1, 6.22], [6.773, 6.34, 7.618], [8.61, 3.606, 11.883], [10.094, 7.826, 10.081], [9.26, 3.594, 6.134], [5.319, 1.043, 6.71], [2.665, 3.112, 9.58], [3.258, 1.619, 17.458], [2.896, 0.834, 11.399], [9.29, 6.03, 7.816], [9.034, 8.709, 6.106], [0.013, 8.662, 5.457], [8.076, 6.075, 6.734], [2.578, 8.879, 5.797], [1.52, 6.485, 5.708], [8.101, 0.973, 6.21], [7.103, 8.501, 14.673], [3.384, -0.14, 14.293], [9.735, 7.788, 11.677], [10.72, 8.561, 12.645], [3.565, 8.89, 8.226], [4.25, 2.17, 6.314], [3.25, 10.083, 10.477], [4.932, 10.11, 14.789], [7.898, 5.026, 24.787], [1.961, 2.83, 19.423], [5.186, 5.263, 24.887], [3.635, 9.108, 20.661], [2.474, 0.738, 15.298], [7.448, -0.186, 21.384], [11.078, 1.094, 17.945], [5.302, 1.36, 24.926], [9.21, -0.089, 24.929], [2.372, 7.919, 19.433], [8.22, 3.618, 21.576], [9.102, 5.402, 20.91], [3.051, 5.389, 18.781], [7.967, 6.953, 24.1], [2.404, 3.219, 23.318], [6.264, 6.976, 25.32], [0.984, 3.143, 24.906], [8.494, 4.245, 19.076], [5.898, 5.527, 18.286], [9.54, -0.286, 17.936], [0.923, 3.825, 17.183], [6.763, 8.489, 20.858], [9.184, 1.128, 22.6], [4.131, 3.821, 16.059], [10.56, 8.733, 24.722], [2.812, 6.57, 21.644], [6.612, 3.667, 18.528], [10.316, -0.31, 19.986], [8.328, 1.579, 20.742], [9.026, 7.711, 25.493], [9.313, 5.836, 22.956], [10.176, 4.762, 24.48], [6.693, 1.609, 23.493], [4.503, 1.439, 19.541], [3.716, 1.769, 23.844], [5.896, 5.05, 23.072], [1.695, 9.521, 21.375], [3.332, 4.675, 24.324], [3.981, -0.348, 25.086], [9.485, 8.666, 23.011], [7.388, 3.531, 23.338], [10.344, 8.318, 18.431], [4.285, 9.098, 22.616], [10.266, 2.25, 20.516], [11.259, 6.422, 24.966], [5.175, 8.589, 24.556], [4.473, 6.765, 18.348], [10.299, 3.172, 18.685], [5.633, 3.31, 25.401], [6.494, -0.33, 25.046], [9.021, 2.95, 24.385], [8.678, 1.508, 18.65], [10.522, 7.14, 20.898], [2.2, 4.981, 20.645], [3.192, 3.597, 21.551], [10.387, 1.454, 24.263], [4.627, 3.286, 18.78], [1.208, 0.005, 24.874], [2.639, 0.041, 19.134], [1.393, 1.068, 20.54], [7.83, -0.23, 23.42], [2.814, 3.603, 17.674], [9.626, 7.064, 14.985], [3.879, 7.003, 24.782], [2.689, -0.127, 23.353], [2.717, 8.872, 14.274], [2.296, 6.48, 23.575], [6.801, 8.424, 23.153], [1.352, 1.442, 22.661], [1.092, 4.773, 22.78], [1.838, 8.449, 23.689], [6.431, 2.19, 20.086], [11.21, 8.431, 19.991], [4.62, 5.659, 11.244], [7.826, 10.079, 16.724], [7.92, 6.994, 15.373], [6.761, 3.419, 16.527], [3.911, 6.797, 16.232], [7.796, 6.854, 20.714], [8.311, 0.858, 12.127], [6.462, 9.857, 17.867], [1.953, 6.497, 14.252], [5.338, 9.989, 19.781], [7.845, 7.098, 17.044], [10.794, 4.815, 19.939], [3.639, 6.804, 14.487], [6.177, 6.831, 10.626], [2.719, 9.151, 17.04], [4.936, 7.813, 13.467], [5.016, 7.587, 20.127], [7.007, 5.516, 14.852], [10.81, 9.844, 16.241], [5.672, 4.004, 15.178], [5.417, 8.515, 17.435], [5.8, 2.816, 14.017], [6.262, 9.912, 12.556], [5.683, 0.934, 17.771], [2.084, 0.222, 17.085], [0.681, 8.498, 14.612], [8.246, 8.514, 11.819], [3.508, 0.76, 21.253]]}, "run_times": ["melt and quench of 2 cells with the learned potential PET-MAD, 64 runs (173 atoms): 3,303 to 6,552 s each on 4 vCPUs (AMD EPYC).", "r²SCAN relaxation, 128 runs (173 atoms): 122 to 1,024 s each on 16 vCPUs (AMD EPYC, Intel Xeon).", "HSE06 single point, 3 runs (173 atoms): 577 to 1,211 s each on 16 vCPUs (AMD EPYC, Intel Xeon)."]}